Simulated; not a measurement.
{"formula": "Na2Sc2NpSe6", "space_group": "C2/m", "property": "altermagnetism and spin splitting", "method": {"name": "r²SCAN+rVV10", "program": "dft", "known_error": "Its classing of a given order agreed with a second analysis for all 137 antiferromagnets in our tests, so it is as sure as the calculated order and structure."}, "notes": ["These values belong to the calculated collinear order, which may well not be the real one, and another order would have others.", "The values leave out spin–orbit coupling.", "The remaining notes are on the crystal's structure and ground state.", "A partly filled 5f shell has several states in r²SCAN, and a calculation can end in one that is up to 0.1 eV per atom above the lowest, with another gap and another ranking of the magnetic orders.", "The moments on neptunium are the spins alone, without the orbital moment, which opposes the spin and is usually as large or larger. The real moments on neptunium, and their order, may be quite different, or they may vanish.", "r²SCAN puts the filled 5f levels of neptunium too high and the empty ones too low, so the real gap may be much wider than r²SCAN's.", "r²SCAN+rVV10 can choose the wrong magnetic order, or give one to a crystal that really has none."], "structure": {"cell": {"a": 6.839, "b": 11.917, "c": 7.24, "beta": 108.26}, "sites": [["Na", "4g", 0, 0.1646, 0], ["Sc", "4h", 0, 0.333, 0.5], ["Np", "2c", 0, 0, 0.5], ["Se", "4i", 0.2701, 0, 0.2765], ["Se", "8j", 0.2446, 0.1716, 0.7231]], "relaxed_in": "r²SCAN+rVV10", "starting_structure": "a calculated one from the Alexandria database"}, "values": {"is_altermagnet": false, "largest_spin_moment_within_a_sphere_μB": 3.04}, "ground_state": {"method": "r²SCAN+rVV10", "program": "dft", "energy_above_hull_meV_per_atom": 31, "magnetic_order": "antiferromagnetic"}, "notes_on_the_results": {"notes": ["In the calculated order, spins are parallel out to 6.84 Å, and opposed in all of the Np–Np pairs at 6.87 Å and in none at 7.24 Å. The real crystal's pattern can be another.", "It isn't an altermagnet, since a translation takes one spin's atoms to the other's, which makes the two spins' bands the same at every k-point. None of the orders that were searched is one."]}}